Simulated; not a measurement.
{"formula": "MgTiIrIn", "space_group": "F-43m", "property": "refractive index and optical absorption", "method": {"name": "r²SCAN by independent particles, moved to HSE06's gap, without excitons, local fields, phonons or spin–orbit coupling", "program": "dft", "known_error": "In our tests on 54 crystals with direct gaps over 1.2 eV, it missed the refractive index measured below the gap by 3% on average, while Abbe numbers were about a quarter too high, and absorption near the edge was often only half the measured."}, "notes": ["If p, d or f levels of Ir form a band edge, spin–orbit coupling mixes them, which can brighten a weak or forbidden transition, though not one that parity forbids.", "The onsets share the error of HSE06's gap. In our tests on nine compounds of Pd, Pt or Ir without moments, none an oxide, fluoride or chloride, HSE06 missed the measured gap by 0.3 eV on average, either way.", "The remaining notes are on the crystal's structure and ground state.", "In an intermetallic compound, boride, carbide or silicide of a transition metal, the gap in r²SCAN can be too wide as well as too narrow."], "caution": "Some of these results are doubtful; see the notes after them.", "values": {"refractive_index_at_long_wavelengths": 4.36, "electronic_permittivity": 19.0, "refractive_index_at_589_nm": 6.15, "abbe_number": null, "onset_of_direct_absorption_at_1_per_μm_eV": 1.68, "onset_above_band_gap_eV": 0.44, "onset_of_direct_absorption_at_10_per_μm_eV": 1.83, "direct_absorption_at_589_nm_per_μm": 45, "efficiency_of_an_ideal_solar_cell_0.5_μm_thick_by_direct_absorption_percent": 20.3}, "structure": {"cell": {"a": 6.423}, "sites": [["Mg", "4a", 0, 0, 0], ["Ti", "4c", 0.25, 0.25, 0.25], ["Ir", "4b", 0.5, 0.5, 0.5], ["In", "4d", 0.75, 0.75, 0.75]], "relaxed_in": "r²SCAN", "starting_structure": "a calculated one from the Open Quantum Materials Database"}, "ground_state": {"method": "r²SCAN", "program": "dft", "energy_above_hull_meV_per_atom": 65, "magnetic_order": "none"}, "notes_on_the_results": {"notes": ["Every transition is moved up by 0.33 eV, which makes the least direct gap 1.59 eV, as in HSE06. The band gap in HSE06 is 1.24 eV, and without phonons nothing is absorbed between the two.", "The transition across r²SCAN's least direct gap, at L, is weak: its Kane energy 2|p|²/m is 0.15 eV, as a mean over polarisations. That is summed over the 2 transitions within about 0.03 eV of the lowest. The first transition at that point whose mean Kane energy is 1 eV or more lies 0.24 eV higher.", "Up to 9 eV, the mean ε₂, smoothed by 0.1 eV, has peaks of 42 at 2.4 eV, 26 at 4.1 eV, 12 at 5.8 eV and 9.1 at 7.0 eV.", "Light of 589 nm lies above the direct gap, so the index there is the real part of a complex one, which we haven't tested and which can change fast with the wavelength. The index doesn't rise from 656 nm to 486, where it is 6.60 and 4.03, so it has no Abbe number.", "Sunlight (AM1.5G) offers 38.3 mA/cm² above the band gap of 1.24 eV, of which a film 500 nm thick on a mirror, with no reflection at its front, absorbs 23.7 by direct transitions. With only the radiative loss of a perfect absorber with that gap, a film's efficiency would be 20.3%. With so indirect a gap a real film also absorbs with a phonon's help, as silicon does, and could be far more efficient.", "Spin–orbit coupling, which is left out, narrows the least direct gap by 0.07 eV, and may move the onsets by as much."]}, "run_times": {"this_property": ["HSE06 single point with band energies (4 atoms, 6×6×6 k-mesh, bands at 2 k-points): 8 s on 16 vCPUs (AMD EPYC).", "r²SCAN single point with independent-particle optics (4 atoms, 8×8×8 k-mesh, 51 bands, k·p interpolation between the k-points): 21 s on 4 vCPUs (AMD EPYC).", "r²SCAN single point with independent-particle optics (4 atoms, 8×8×8 k-mesh, 1 k-point for the optics, 17 empty bands): 8 s on 4 vCPUs (AMD EPYC).", "Together these used 4.1 vCPU-minutes."]}}